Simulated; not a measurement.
{"formula": "Ba2LuTaO6", "space_group": "Fm-3m", "property": "orbital make-up of the electronic states", "method": {"name": "r²SCAN, with Löwdin's projections of the states", "program": "our DFT code", "known_error": "In our tests on 61 crystals, our DFT code and VASP agreed within 0.05 eV on a centre and 1 point on a share nine times in ten, but another choice of orbitals often changes a share by 10 to 60% of itself, and typically moves a centre by 0.1 eV, or by 0.3 for an early metal's d and 0.7 for a metal's p."}, "notes": ["Our DFT code projects the states on free atoms' orbitals, made orthogonal by Löwdin's method, and our own script averages over energy, so counts and shares are approximate.", "A shell's centre is the mean energy of the middle 80% of its filled states, over all its element's atoms, and its marks are the means around their 10% and 90% points. Its count includes its share of the bonds, so a formally empty shell has one too.", "What a shell has below the lowest energy that is counted, as in the 2s bands of N, O and F, is left out, so its count can be short.", "Energies are from the valence-band top, and states are counted down to −12 eV, or −17 for Ba 5p. A shell may have gaps between its marks, so its centre is a mean and needn't be a level. Weight in a distant band can pull a mark far out, and the centre too.", "The shares of the highest filled and the lowest empty state are means over any states that are degenerate with them. Those within 0.3 eV can differ, since a flatter band nearby can outweigh that state.", "The rest of the states lies in shells that aren't named, such as most elements' outer s, or in no orbital, as between the atoms. Most metals' empty p shells aren't projected on, so their neighbours' counts and shares take in part of that weight.", "The empty d shell of Ba is projected on for the shares, and not for the counts.", "The d shells of Ba and Lu are wide enough to take in part of the neighbours' states, so their weight in the filled states can be too high.", "r²SCAN puts Lu's filled 4f levels too high, so their centre is too shallow, and their share of the highest filled states can be too high.", "These states are calculated without spin–orbit coupling, which would split Ba 5p, Lu 4f and Ta 5d.", "The remaining notes are on the crystal's structure and ground state.", "In a wide-gap oxide of Ti, V, Nb, Ta, Mo or W, the gap in r²SCAN is typically 0 to 15% below the measured edge of absorption, by our tests.", "With spin–orbit coupling a gap in r²SCAN is usually too narrow, so it needn't be nearer the real one than the gap without."], "values": {"filled_shells": {"Ba 5p": {"electrons_per_atom": 5.9, "centre_eV": -10.73, "lower_mark_eV": -11.0, "upper_mark_eV": -9.9}, "Lu 5d": {"electrons_per_atom": 1.3, "centre_eV": -2.55, "lower_mark_eV": -6.4, "upper_mark_eV": -1.2}, "Lu 4f": {"electrons_per_atom": 14.0, "centre_eV": -1.35, "lower_mark_eV": -1.8, "upper_mark_eV": -0.7}, "Ta 5d": {"electrons_per_atom": 2.4, "centre_eV": -3.32, "lower_mark_eV": -4.3, "upper_mark_eV": -2.5}, "O 2p": {"electrons_per_atom": 5.1, "centre_eV": -1.85, "lower_mark_eV": -3.7, "upper_mark_eV": -0.4}}, "shares_within_0.3_eV_of_the_valence_band_top_percent": {"O 2p": 84, "Lu 4f": 12, "Ba 5d": 1, "the rest": 2}, "shares_within_0.3_eV_of_the_conduction_band_bottom_percent": {"Ta 5d": 57, "Lu 5d": 24, "Ba 5d": 10, "O 2p": 7, "the rest": 2}, "shares_of_the_highest_filled_state_percent": {"O 2p": 80, "Lu 4f": 18, "the rest": 2}, "shares_of_the_lowest_empty_state_percent": {"Ta 5d": 51, "Lu 5d": 28, "Ba 5d": 13, "O 2p": 6, "the rest": 1}}, "structure": {"cell": {"a": 8.385}, "sites": [["Ba", "8c", 0.25, 0.25, 0.25], ["Lu", "4a", 0, 0, 0], ["Ta", "4b", 0.5, 0.5, 0.5], ["O", "24e", 0.2621, 0, 0]], "relaxed_in": "r²SCAN", "starting_structure": "a calculated one from the Materials Project"}, "ground_state": {"method": "r²SCAN", "program": "our DFT code", "energy_above_hull_meV_per_atom": 0, "magnetic_order": "none"}, "notes_on_the_results": {"notes": ["The highest energy at which Ba 5p holds most of the states is −10.49 eV, and the next band begins 6.05 eV above that."]}, "run_times": {"this_property": ["Our DFT code, r²SCAN single point with density of states, 2 runs (10 atoms, 5×5×5 k-mesh, 12×12×12 k-mesh for the density of states): 7 to 9 s each on 16 vCPUs (AMD EPYC).", "Of these, the runs added for the analysis of the shells (methods run: r²SCAN) used 2.4 vCPU-minutes.", "Of these, the runs added for the analysis of the band edges (methods run: r²SCAN) used 1.9 vCPU-minutes.", "A calculation may also rest on runs that weren't added for it."]}}